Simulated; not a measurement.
{"formula": "Sc2ZrZnN", "space_group": "P4/mmm", "property": "surface energy and work function", "of": {"face": "(0 0 1)", "terminations": ["ZrZn, with Sc2N at 2.23 Å beneath it as cut", "Sc2N, with ZrZn at 2.23 Å beneath it as cut"]}, "method": {"name": "r²SCAN on a slab", "program": "dft", "known_error": "In our r²SCAN tests, work functions were 0.2 eV too low on average and up to 0.7 (37 faces of 16 crystals), and five elements' mean surface energies within 21% of measurement; compounds' are untested."}, "notes": ["The surface stress is rough: in our test on one face of a metal, it went from 0.8 to 1.9 N/m with the mesh and the thickness.", "The cut breaks 21.0 Sc–Zn (3.12 Å), 21.0 Sc–Zr (3.12 Å) and 5.3 Zr–N (2.23 Å) bonds per nm², for the two new faces together.", "The slab's two sides differ, so its energy and stress are their means, and any pair of numbers is in the order of the terminations.", "The slab is bare and stoichiometric. A learned potential (PET-OMat) chose its cut and starting positions, from which r²SCAN relaxed it, with its middle held. A reconstruction may have been missed, and no other thickness was tried."], "structure": {"cell": {"a": 4.364, "c": 4.453}, "sites": [["Sc", "2e", 0, 0.5, 0.5], ["Zr", "1a", 0, 0, 0], ["Zn", "1c", 0.5, 0.5, 0], ["N", "1b", 0, 0, 0.5]], "relaxed_in": "r²SCAN", "starting_structure": "a calculated one from the Alexandria database", "slab": {"atoms": 20, "thickness_A": 17.8, "surface_cell": {"a": 4.36, "b": 4.36, "gamma": 90.0}}}, "values": {"mean_surface_energy_J_per_m2": 1.67, "work_function_eV": [3.37, 3.31], "mean_tensile_surface_stress_averaged_over_directions_N_per_m": 1.8, "outer_atoms_move_out_from_slab_middle_A": [{"Zr": -0.08, "Zn": -0.31}, {"Sc": 0.06, "N": 0.0}]}, "ground_state": {"method": "r²SCAN", "program": "dft", "energy_above_hull_meV_per_atom": 28, "magnetic_order": "none"}, "run_times": {"this_property": ["The learned potential PET-OMat, first guess at the structure, which DFT may not use (5 atoms): 8 s on 4 vCPUs (AMD EPYC).", "The learned potential PET-OMat, screening and relaxations of candidate slabs, 3 runs (at most 112 atoms): from 37 s (1 face) to 3.6 min (12 faces) on 16 vCPUs, summing to 4.9 min.", "r²SCAN relaxation in a fixed cell, 4 runs (cell with vacuum): from 31 s (20 atoms, 81 k-points, 5 steps) to 92 s (25 atoms, 54 k-points, 6 steps) on 16 vCPUs, summing to 4.3 min.", "r²SCAN single point, 5 runs: from 25 s (10 atoms, 1,323 k-points) to 93 s (25 atoms, 117 k-points, cell with vacuum) on 16 vCPUs, summing to 5.3 min.", "r²SCAN single point, 3 runs (5 atoms): from 17 s (2,535 k-points) to 39 s (2,457 k-points) on 4 vCPUs (Intel Xeon), summing to 82 s.", "Together these used 4.0 vCPU-hours.", "These runs were for 4 cuts of its faces together."]}}